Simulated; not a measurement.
{"formula": "La2Pd6Ge", "space_group": "R-3m", "property": "electric field gradients and quadrupole couplings", "method": {"name": "r²SCAN", "program": "our DFT code", "known_error": "In our tests on 74 crystals, 83 quadrupole couplings of various elements lay typically 10% from the measured ones, and within 25% four times in five, though small ones can be far off."}, "notes": ["The gradients are for atoms at rest. Vzz is the tensor's principal value of largest size. A coupling is the size of eQVzz/h, for the isotope's tabulated quadrupole moment Q (Stone, IAEA, INDC(NDS)-0833, 2021).", "The gradient at Pd is what is left of large parts that cancel. In our repeats of gradients over 0.3 × 10²¹ V/m² that passed our other checks, our DFT code's and VASP's sizes differed by over a quarter at 3 of 36 sites of Pd and 12 of 55 of Pt."], "caution": "Some of these results are doubtful; see the notes after them.", "values": {"sites": {"La": {"Vzz_1e21_V_per_m2": -0.74, "asymmetry": 0.0, "Vzz_axis": "along c", "isotope": "139La", "quadrupole_coupling_size_MHz": 3.69, "highest_NQR_line_MHz": 0.79}, "Pd": {"Vzz_1e21_V_per_m2": 10.4, "asymmetry": 0.78, "isotope": "105Pd", "quadrupole_coupling_size_MHz": 166, "highest_NQR_line_MHz": 45.6}, "Ge": {"Vzz_1e21_V_per_m2": -5.63, "asymmetry": 0.0, "isotope": "73Ge", "quadrupole_coupling_size_MHz": 26.7, "highest_NQR_line_MHz": 4.44}}}, "structure": {"cell": {"a": 5.794, "c": 17.687}, "sites": [["La", "6c", 0, 0, 0.2666], ["Pd", "18h", 0.1622, 0.8378, 0.5639], ["Ge", "3a", 0, 0, 0]], "relaxed_in": "r²SCAN", "starting_structure": "a guess, made by putting other elements into another crystal's structure, and relaxing or resizing it with learned potentials"}, "ground_state": {"method": "r²SCAN", "program": "our DFT code", "energy_above_hull_meV_per_atom": 3, "magnetic_order": "none"}, "notes_on_the_results": {"notes": ["At Pd and Ge, a coarser mesh of k-points may change the gradient by up to a quarter, or by 0.04 × 10²¹ V/m² where it is small.", "The remaining notes are on the crystal's structure and ground state.", "Learned potentials relaxed some other structures of this formula and put them higher, and DFT didn't calculate them, so one may still be lower."]}, "run_times": {"this_property": ["Our DFT code, r²SCAN single point with electric field gradients, 2 runs (9 atoms): 15 s (11×11×11 k-mesh) and 26 s (14×14×14 k-mesh) on 16 vCPUs."]}}